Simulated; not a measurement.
{"formula": "CsBe2P3O10", "space_group": "C2/c", "property": "electric field gradients and quadrupole couplings", "method": {"name": "r²SCAN", "program": "dft", "known_error": "In our tests on 74 crystals, 83 quadrupole couplings of various elements lay typically 10% from the measured ones, and within 25% four times in five, though small ones can be far off."}, "notes": ["The gradients are for atoms at rest. Vzz is the tensor's principal value of largest size. A coupling is the size of eQVzz/h, for the isotope's tabulated quadrupole moment Q (Stone, IAEA, INDC(NDS)-0833, 2021). A site's number counts its element's sites in the structure's order.", "The remaining notes are on the crystal's structure and ground state.", "The gap in r²SCAN is typically 20 to 30% too narrow, by our tests."], "values": {"sites": {"Cs": {"Vzz_1e21_V_per_m2": -5.25, "asymmetry": 0.75, "isotope": "133Cs", "quadrupole_coupling_size_MHz": 0.435, "highest_NQR_line_MHz": 0.088}, "Be": {"Vzz_1e21_V_per_m2": 0.166, "asymmetry": 0.53, "isotope": "9Be", "quadrupole_coupling_size_MHz": 0.212, "highest_NQR_line_MHz": 0.111}, "P1": {"Vzz_1e21_V_per_m2": -5.66, "asymmetry": 0.64}, "P2": {"Vzz_1e21_V_per_m2": 6.55, "asymmetry": 0.17}, "O1": {"Vzz_1e21_V_per_m2": 12.3, "asymmetry": 0.61, "Vzz_axis": "at 27° to its shortest bond (to P)", "isotope": "17O", "quadrupole_coupling_size_MHz": 7.61, "highest_NQR_line_MHz": 2.15}, "O2": {"Vzz_1e21_V_per_m2": 9.06, "asymmetry": 0.13, "Vzz_axis": "towards a neighbouring P", "isotope": "17O", "quadrupole_coupling_size_MHz": 5.61, "highest_NQR_line_MHz": 1.68}, "O3": {"Vzz_1e21_V_per_m2": 9.38, "asymmetry": 0.18, "Vzz_axis": "towards a neighbouring P", "isotope": "17O", "quadrupole_coupling_size_MHz": 5.8, "highest_NQR_line_MHz": 1.73}, "O4": {"Vzz_1e21_V_per_m2": 9.57, "asymmetry": 0.13, "Vzz_axis": "towards a neighbouring P", "isotope": "17O", "quadrupole_coupling_size_MHz": 5.92, "highest_NQR_line_MHz": 1.77}, "O5": {"Vzz_1e21_V_per_m2": 9.26, "asymmetry": 0.34, "Vzz_axis": "towards a neighbouring P", "isotope": "17O", "quadrupole_coupling_size_MHz": 5.74, "highest_NQR_line_MHz": 1.68}}}, "structure": {"cell": {"a": 12.244, "b": 8.878, "c": 9.027, "beta": 115.51}, "sites": [["Cs", "4e", 0, 0.2073, 0.25], ["Be", "8f", 0.2517, 0.0491, 0.0688], ["P", "4e", 0, 0.6376, 0.25], ["P", "8f", 0.1907, 0.1787, 0.755], ["O", "8f", 0.0554, 0.2539, 0.6597], ["O", "8f", 0.1003, 0.4519, 0.8772], ["O", "8f", 0.1803, 0.0652, 0.8731], ["O", "8f", 0.2119, 0.1093, 0.6176], ["O", "8f", 0.2251, 0.1911, 0.1626]], "relaxed_in": "r²SCAN", "starting_structure": "a guess, made by putting other elements into another crystal's structure, and relaxing or resizing it with learned potentials"}, "ground_state": {"method": "r²SCAN", "program": "dft", "energy_above_hull_meV_per_atom": 0, "magnetic_order": "none"}, "notes_on_the_results": {"notes": ["By Löwdin's projections, O1's p orbital along the axis of Vzz holds 1.48 electrons, and the two across it 1.79 each on average; O3's p orbital along the axis of Vzz holds 1.53 electrons, and the two across it 1.77 each on average; O4's p orbital along the axis of Vzz holds 1.52 electrons, and the two across it 1.78 each on average. These counts move charge from anions to cations, so they compare only between sites with like neighbours, and to about 0.03 electron. In our tests such counts followed large changes of a gradient, but not always those of about 10%."]}, "run_times": {"this_property": ["r²SCAN single point with electric field gradients (32 atoms, 84 k-points): 15 s on 16 vCPUs (Intel Xeon).", "r²SCAN single point (32 atoms, 84 k-points): 27 s on 16 vCPUs (Intel Xeon).", "Together these used 11 vCPU-minutes."]}}